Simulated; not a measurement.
{"title": "The binding of Ti–N pairs in Ru", "host": {"structure": "hexagonal close-packed", "space_group": "P6_3/mmc (194)", "sites_in_the_supercell": 96, "its_shortest_side_Å": 10.8}, "method": "Plane-wave PAW DFT in VASP 6.6.1, at 0 K and with no zero-point energy, in one periodic supercell of the ideal crystal. The learned potential PET-MAD proposed starts, and r²SCAN relaxed them. PBEsol and RPBE are single points on those structures, scaled to each one's own volume, and might themselves prefer others. All three share r²SCAN's corrections for a denser k-mesh and for elastic images. Relaxations were at a fixed lattice, at 420 eV on a 3×3×2 shifted mesh. The pairs' began shaken, and any symmetry that they nearly ended with was then made exact. The guests' values are from final single points at 500 eV, on a 4×4×4 shifted mesh, with Gaussian smearing of 0.2 eV extrapolated to none. The denser mesh is 6×6×6 shifted, with r²SCAN's density held, so VASP warns of its stress and forces, which aren't used. The ratios of the host's axes are r²SCAN's in our DFT code, another code. The potential relaxed 35 placings of the pair, and r²SCAN 3 of those: the nearest few, and the potential's lowest. So a lower form, or a bound one further apart, can have been missed. Sites are compared without the correction for images, with a replaced atom going to the bulk. Alone, Ti was first relaxed without spin, and then given a starting moment in the final point. No lone moment over 0.15 μB lasted, and the pairs ran without spin. A run with spin began with a few cycles of PBEsol+U, which aren't meant to converge, so that its moments started full. No value has a U.", "definitions": "A binding energy is the total energy of the two lone guests' cells, less that of the pair's cell and the perfect one, so it's positive where they attract. It's corrected for each cell's elastic energy with its periodic images, by point dipoles in an anisotropic continuum, from r²SCAN's stresses and stiffness in all three methods. Each guest is on the site that r²SCAN found lowest for it alone, of those listed as tried, and may shift in a pair. Only the lowest place of each sort is given, and another, such as a second kind of void, can lie within 0.03 eV. The host lacks only the atoms that the guests replace. No further vacancy, antisite or third guest takes part, and nothing precipitates, though any of those may lie far lower. Spins are collinear, with no spin–orbit coupling. A relaxation volume is that by which the free crystal would swell, and a moment is that in the atom's own sphere. A guest's neighbours are the host's atoms up to 0.35 Å beyond its nearest. A lone guest's offset of under 0.1 Å from its site may only be left from a shaken start.", "lab_check": "Pairs of a substitutional and an interstitial guest missed our mark against measurements. For O with Ti, V and Ta in Nb, r²SCAN binds too weakly by 0.19, 0.14 and 0.24 eV (27, 25 and 80%), so its mean error is 37% of their mean binding, where the mark was 30%. The signs and the order are right. Those measurements (Lauf and Altstetter, Acta Metall. 27, 1979) rest on a model of trapping in alloys of a few per cent. No other host, and no interstitial but O, was checked.", "known_errors": "The cell's size is probably the largest error. Going from 108 to 256 atoms moved r²SCAN's binding energy of the closest pair by 0.004 eV (2%) for Al–Al in Cu and 0.005 (10%) for Cu–Cu in Al, but by 0.08 (48%) for Ti–O in Al, whose greatest fell by 0.06 (60%). So one of under about 0.1 eV may be the cell's, even where the methods agree. Relaxing at the coarser settings can leave 0.02 eV, which is 20% of a weak binding of 0.1 eV. In five cases, denser meshes moved r²SCAN's by up to 0.024 eV (at most 14% of a case's largest), and the other two methods', with the shared correction, by up to 0.04 (at most 42%). In two, a higher cutoff with harder datasets moved them by up to 0.008 eV (5%). Those tests moved a lone guest's relaxation volume by up to 1.3 Å³ (20%). A harder search with the same potential, from another seed, found no lower pair in 6 of 6 cases. All these tests were in Al or Cu, but for one of the self-consistent mesh in Mo. Halving the smearing moves a binding energy by 0.005 eV on average (5% of a weak one), and by up to 0.025. No second code has repeated these values.", "host's_volume_per_atom_Å³": {"r²SCAN": 13.56, "PBEsol": 13.33, "RPBE": 13.97}, "lone_guests_in_r²SCAN": {"Ti": {"site": "in place of Ru", "neighbours_Å": "6 Ru at 2.66, 6 Ru at 2.73", "off_its_site_Å": 0.0, "Bader_charge": 1.43, "moment_μB": 0.0, "relaxation_volume_Å³": 1.8, "principal_elastic_dipoles_eV": [3.2, 3.2, 5.5]}, "N": {"site": "between the sites", "other_sites_tried_eV_above_it": {"off-centre in a vacancy of Ru": 1.57}, "neighbours_Å": "6 Ru at 2.01", "Bader_charge": -1.09, "relaxation_volume_Å³": 8.1, "principal_elastic_dipoles_eV": [17.0, 17.0, 17.0]}}, "pairs": [{"distance_Å": 1.98, "binding_energy_eV": {"r²SCAN": 0.937, "PBEsol": 0.924, "RPBE": 0.851}, "of_which_the_corrections_eV": {"for_images": 0.005, "to_the_densest_mesh": -0.06}, "r²SCAN": {"shared_neighbours": 4, "change_in_relaxation_volume_Å³": -0.9, "host's_largest_move_Å": 0.13, "Ti": {"neighbours_Å": "1 Ru at 2.58, 2 Ru at 2.65, 2 Ru at 2.66, 1 Ru at 2.67, 2 Ru at 2.75, 2 Ru at 2.80, 2 Ru at 2.89", "off_its_site_Å": 0.11, "Bader_charge": 1.48}, "N": {"neighbours_Å": "1 Ru at 2.00, 4 Ru at 2.02", "Bader_charge": -1.19}}}, {"distance_Å": 3.36, "binding_energy_eV": {"r²SCAN": 0.173, "PBEsol": 0.179, "RPBE": 0.153}, "of_which_the_corrections_eV": {"for_images": 0.011, "to_the_densest_mesh": -0.051}, "r²SCAN": {"shared_neighbours": 3, "change_in_relaxation_volume_Å³": -0.2, "host's_largest_move_Å": 0.13, "Ti": {"neighbours_Å": "2 Ru at 2.63, 1 Ru at 2.64, 3 Ru at 2.68, 2 Ru at 2.69, 2 Ru at 2.74, 2 Ru at 2.75", "off_its_site_Å": 0.05, "Bader_charge": 1.42}, "N": {"neighbours_Å": "3 Ru at 2.00, 3 Ru at 2.01", "Bader_charge": -1.09}}}, {"distance_Å": 4.29, "binding_energy_eV": {"r²SCAN": -0.01, "PBEsol": -0.007, "RPBE": -0.016}, "of_which_the_corrections_eV": {"for_images": 0.011, "to_the_densest_mesh": -0.038}, "r²SCAN": {"shared_neighbours": 1, "change_in_relaxation_volume_Å³": -0.1, "host's_largest_move_Å": 0.14, "Ti": {"neighbours_Å": "1 Ru at 2.61, 1 Ru at 2.66, 4 Ru at 2.67, 1 Ru at 2.68, 2 Ru at 2.72, 2 Ru at 2.73, 1 Ru at 2.74", "off_its_site_Å": 0.01, "Bader_charge": 1.42}, "N": {"neighbours_Å": "1 Ru at 1.98, 2 Ru at 1.99, 2 Ru at 2.03, 1 Ru at 2.04", "Bader_charge": -1.09}}}], "greatest_binding_energy_of_these_eV": {"r²SCAN": 0.937, "PBEsol": 0.924, "RPBE": 0.851}, "the_methods'_agreement": {"the_closest_form": "attracts in r²SCAN, PBEsol and RPBE", "each_method's_lowest_form": "attracts in r²SCAN, PBEsol and RPBE", "methods_that_prefer_another_form_than_r²SCAN's_by_over_0.02_eV": "none"}, "pairing_constant": {"about": "The number of pairs over the product of the lone guests' numbers, all three counted per host atom, in a dilute solution at equilibrium. It's summed over the listed forms that bind, each by its number of orientations, and has no vibrational or magnetic entropy, so it's good only to an order of magnitude at best. It's less sure where a lone guest rattles on its site, as F does in Cu, whose 24 orientations could as well count as one. The guests may not move fast enough to reach it.", "log10_at_100_°C": {"r²SCAN": 13.4, "PBEsol": 13.3, "RPBE": 12.3}, "log10_at_400_°C": {"r²SCAN": 7.8, "PBEsol": 7.7, "RPBE": 7.1}}, "atoms_near_r²SCAN's_lowest_pair_Å": "Ti 0.00 0.00 0.00; N 0.00 -1.64 -1.12; Ru 0.00 -3.31 -2.21; Ru 1.47 -0.83 -2.23; Ru -1.47 -0.83 -2.23; Ru 1.46 -2.49 -0.02; Ru -1.46 -2.49 -0.02; Ru 0.00 1.49 2.11; Ru -1.37 2.27 -0.05; Ru 1.37 2.27 -0.05; Ru 1.37 -0.88 2.10; Ru -1.37 -0.88 2.10; Ru 0.00 1.50 -2.21; Ru 2.75 -0.07 -0.03; Ru -2.75 -0.07 -0.03; Ru 0.00 -4.82 -0.03; Ru 2.75 -3.24 -2.22; Ru -2.75 -3.24 -2.22", "doubts": ["Some of these results are doubtful; see the notes after them."], "notes_on_the_results": {"doubts": ["At 4.29 Å, the correction to the densest mesh is over half the size of r²SCAN's binding energy, and a denser one could change it again. The methods share that correction, so their agreement doesn't test it."]}, "run_times": ["a reference's energy against its size, by r²SCAN in VASP (2 atoms): 155 s on 32 vCPUs (AMD EPYC).", "a reference's energy against its size, by PBEsol in VASP (2 atoms): 89 s on 32 vCPUs (AMD EPYC).", "a reference's energy against its size, by RPBE in VASP (2 atoms): 108 s on 32 vCPUs (AMD EPYC).", "a relaxation by r²SCAN at the quick settings, in VASP, 10 runs (96 to 97 atoms): 1,445 to 9,170 s each on 32 vCPUs (AMD EPYC).", "the strained host, for its stiffness, by r²SCAN in VASP, 6 runs (2 atoms): 556 to 1,048 s each on 32 vCPUs (AMD EPYC).", "tests of the perfect cell for a distortion and a moment, by r²SCAN in VASP (96 atoms): 9,716 s on 32 vCPUs (AMD EPYC).", "a single point by r²SCAN at the final settings, and on a denser mesh with its density held, in VASP, 8 runs (96 to 97 atoms): 3,997 to 19,902 s each on 32 vCPUs (AMD EPYC, Intel Xeon).", "a search with the learned potential PET-MAD, 6 runs: 22 to 129 s each on 8 vCPUs (AMD EPYC, Intel Xeon).", "a single point by PBEsol at the final settings, in VASP, 6 runs (96 to 97 atoms): 826 to 4,389 s each on 32 vCPUs (AMD EPYC, Intel Xeon).", "a single point by RPBE at the final settings, in VASP, 6 runs (96 to 97 atoms): 623 to 5,258 s each on 32 vCPUs (AMD EPYC, Intel Xeon)."]}